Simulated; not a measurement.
{"formula": "SrTiRhP2", "space_group": "I-4m2", "property": "Bader charges", "method": {"name": "r²SCAN, with Bader's analysis of the density", "program": "our DFT code", "known_error": "In our tests on over 100 crystals, our DFT code's and VASP's mean charges of an element differed by 0.01 e in the median, and by about 0.3 e at most, in perchlorates, where our DFT code's match a calculation with all the electrons."}, "notes": ["A Bader charge is not an oxidation state: in a salt it's usually smaller, and in an alloy it also counts how the atoms share the space.", "Our own script averages the atoms' charges, and gives any maximum of the density on a bond between two like atoms of a non-metal or metalloid to those atoms.", "Electrons between the atoms, as in an electride, count as an atom's unless the density has a maximum there."], "structure": {"cell": {"a": 3.938, "c": 12.524}, "sites": [["Sr", "2a", 0, 0, 0], ["Ti", "2c", 0, 0.5, 0.25], ["Rh", "2d", 0, 0.5, 0.75], ["P", "4e", 0, 0, 0.3629]], "relaxed_in": "r²SCAN", "starting_structure": "a calculated one from the Alexandria database"}, "values": {"mean_charges_e": {"Sr": 1.46, "Ti": 1.49, "Rh": -0.53, "P": -1.21}, "mean_basin_volumes_Å3": {"Sr": 19.0, "Ti": 10.0, "Rh": 19.7, "P": 24.2}}, "ground_state": {"method": "r²SCAN", "program": "our DFT code", "energy_above_hull_meV_per_atom": 69, "magnetic_order": "none"}, "run_times": {"this_property": ["Our DFT code, r²SCAN single point with Bader charges (5 atoms, 972 k-points): 17 s on 4 vCPUs (AMD EPYC)."]}}